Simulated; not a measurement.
{"formula": "BaPtBi2", "space_group": "Cmcm", "property": "plasma frequency and Fermi velocity", "method": {"name": "r²SCAN+rVV10", "program": "The DFT code and BoltzTraP2 26.3.1", "known_error": "In our tests on 28 metals, its plasma frequencies missed the measured ones by 13% in the median and were mostly too high, most of all in the magnets Fe and FeSn, at 1.7 and 2.6 times the measured."}, "notes": ["BoltzTraP2 interpolated the bands from 1008 irreducible k-points. The sums over the Fermi surface are at 300 K, without spin–orbit coupling. The plasma frequency is Drude's, unscreened. All electrons are taken to have one mean free path λ, which isn't calculated. Correlations that make electrons heavier are left out."], "structure": {"cell": {"a": 4.996, "b": 19.013, "c": 5.145}, "sites": [["Ba", "4c", 0, 0.1073, 0.25], ["Pt", "4c", 0, 0.3115, 0.25], ["Bi", "4c", 0, 0.455, 0.25], ["Bi", "4c", 0, 0.7477, 0.25]], "relaxed_in": "r²SCAN+rVV10", "starting_structure": "a calculated one from the Alexandria database"}, "values": {"plasma_frequency_eV": 3.65, "rms_fermi_velocity_1e5_m_per_s": 7.04, "resistivity_times_mean_free_path_1e-16_ohm_m2": 26.9, "lowest_plasma_frequency_eV": 2.32, "highest_plasma_frequency_eV": 4.3, "resistivity_times_mean_free_path_along_best_axis_1e-16_ohm_m2": 19.6, "resistivity_times_mean_free_path_along_worst_axis_1e-16_ohm_m2": 59.4}, "ground_state": {"method": "r²SCAN+rVV10", "program": "dft", "energy_above_hull_meV_per_atom": 0, "magnetic_order": "none"}, "notes_on_the_results": {"notes": ["The plasma frequency is 4.30 eV along c, 4.03 along a and 2.32 along b, with a root mean square of 3.65. On their own k-mesh, these sums have 0.32 states per eV and atom at the Fermi level.", "The resistivity times λ is 19.6 × 10⁻¹⁶ Ω m² along c, 23.0 along a and 59.4 along b, with a harmonic mean of 26.9."]}, "run_times": {"this_property": ["r²SCAN+rVV10 single point with band energies, 7 runs (8 atoms, 216 k-points): from 9 s (bands at 65 k-points) to 32 s (bands at 1,008 k-points) on 16 vCPUs, summing to 2.3 min.", "BoltzTraP2, band interpolation and Boltzmann transport, 4 runs (8 atoms, 5 bands): from 5 s (65 irreducible k-points) to 11 s (1,008 irreducible k-points) on 4 vCPUs (AMD EPYC), summing to 28 s.", "Together these used 38 vCPU-minutes."]}}